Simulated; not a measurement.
{"formula": "Hf3Mo2Ga3", "space_group": "P6_3/mcm", "property": "electric field gradients and quadrupole couplings", "method": {"name": "r²SCAN", "program": "dft", "known_error": "In our tests on 74 crystals, 83 quadrupole couplings of various elements lay typically 10% from the measured ones, and within 25% four times in five, though small ones can be far off."}, "notes": ["The gradients are for atoms at rest. Vzz is the tensor's principal value of largest size. A coupling is the size of eQVzz/h, for the isotope's tabulated quadrupole moment Q (Stone, IAEA, INDC(NDS)-0833, 2021).", "Spin–orbit coupling is left out, which can move the gradients at and beside Hf. In our tests it moved some heavy elements' by next to nothing, and Bi's in Bi₂Se₃ by over half."], "caution": "Some of these results are doubtful; see the notes after them.", "values": {"sites": {"Hf": {"Vzz_1e21_V_per_m2": -12.6, "asymmetry": 0.42, "isotope": "177Hf", "quadrupole_coupling_size_MHz": 1025, "highest_NQR_line_MHz": 216}, "Mo": {"Vzz_1e21_V_per_m2": -7.62, "asymmetry": 0.0, "isotope": "95Mo", "quadrupole_coupling_size_MHz": 4.05, "highest_NQR_line_MHz": 1.22}, "Ga": {"Vzz_1e21_V_per_m2": 5.64, "asymmetry": 0.41, "Vzz_axis": "along c", "isotope": "69Ga", "quadrupole_coupling_size_MHz": 23.3, "highest_NQR_line_MHz": 12.0}}}, "structure": {"cell": {"a": 7.811, "c": 5.288}, "sites": [["Hf", "6g", 0.251, 0, 0.25], ["Mo", "4d", "1/3", "2/3", 0], ["Ga", "6g", 0.6011, 0, 0.25]], "relaxed_in": "r²SCAN", "starting_structure": "a guess, made by putting other elements into another crystal's structure, and relaxing or resizing it with learned potentials"}, "ground_state": {"method": "r²SCAN", "program": "dft", "energy_above_hull_meV_per_atom": 0, "magnetic_order": "none"}, "notes_on_the_results": {"notes": ["By Löwdin's projections, Ga's p orbital along the axis of Vzz holds 0.79 electrons, and the two across it 0.90 each on average. These counts move charge from anions to cations, so they compare only between sites with like neighbours, and to about 0.03 electron. In our tests an imbalance of under 0.2 electron followed the gradient poorly.", "At Hf and Mo, a coarser mesh of k-points may change the gradient by up to a quarter, or by 0.04 × 10²¹ V/m² where it is small."]}, "run_times": {"this_property": ["r²SCAN single point with electric field gradients (16 atoms, 768 k-points): 36 s on 16 vCPUs (Intel Xeon).", "r²SCAN single point with electric field gradients (16 atoms, 490 k-points): 77 s on 4 vCPUs (Intel Xeon).", "r²SCAN single point (16 atoms, 490 k-points): 2.1 min on 4 vCPUs (Intel Xeon).", "Together these used 23 vCPU-minutes."]}}